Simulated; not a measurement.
{"formula": "Ca4NiO6", "space_group": "R-3c", "property": "point defect", "of": {"defect": "Ca vacancy", "site": ["Ca", "6a", 0, 0, 0.25]}, "method": {"name": "r²SCAN supercell at one k-point, searched from several starting structures in PBEsol, corrected for its size, and set against HSE06's band edges", "program": "VASP 6.6.1, with our DFT code for the band edges and the permittivity, and pydefect 0.10.1 for the correction"}, "notes": ["At a charge of 0 or above, the vacancy's holes can bond the anions around it in many ways. So further starting structures brought those anions together, or moved one towards the empty site. The most promising new structures, if any, were also relaxed in r²SCAN, and count where it finds them clearly lower. A still lower one isn't ruled out. This method has missed carriers that trap themselves on low-spin Co in its oxides, so it may miss one on Ni here, and a level near a band edge may in truth be deeper.", "The remaining notes are on the crystal's structure and ground state.", "The gap in r²SCAN is typically 20 to 30% too narrow, by our tests."], "caution": "Some of these results are doubtful; see the notes after them.", "values": {"host_band_gap_eV": 3.04, "stable_charges": [2, 0, -1, -2], "further_charges_may_be_stable": true, "transition_levels": [{"charges": "+2/0", "above_valence_band_eV": null, "below_conduction_band_eV": null}, {"charges": "0/-1", "above_valence_band_eV": 0.95, "below_conduction_band_eV": 2.09}, {"charges": "-1/-2", "above_valence_band_eV": 1.35, "below_conduction_band_eV": 1.69}], "formation_energy_with_fermi_level_at_valence_band_top_eV": {"+2": 1.3, "0": 2.94, "-1": 3.89, "-2": 5.24}, "formation_energy_with_fermi_level_in_mid_gap_eV": 2.2, "growth_for_these_energies": {"chemical_potentials_from_elements_at_0_K_eV": {"Ca": -5.68}, "in_equilibrium_with": ["solid CaO from the Materials Project", "solid Ca₃Ni₂O₆ (structure by analogy)"]}, "unpaired_electrons": {"+2": 0, "0": 0, "-1": 1, "-2": 0}}, "structure": {"cell": {"a": 9.093, "c": 11.075}, "sites": [["Ca", "6a", 0, 0, 0.25], ["Ca", "18e", 0.3714, 0, 0.25], ["Ni", "6b", 0, 0, 0], ["O", "36f", 0.0296, 0.1846, 0.4006]], "relaxed_in": "r²SCAN", "starting_structure": "a guess, made by putting other elements into another crystal's structure, and relaxing or resizing it with learned potentials"}, "ground_state": {"method": "r²SCAN", "program": "our DFT code", "energy_above_hull_meV_per_atom": 0, "magnetic_order": "none"}, "notes_on_the_results": {"notes": ["Charges from +2 to −2 were calculated, in a supercell of 88 atoms whose images lie 11.1 Å apart. There, at one mean-value k-point, away from Γ, VASP relaxed 23 defect structures with PBEsol, and then, with r²SCAN, the best at each charge that the defect held. A relaxation stops, often at its first step in the second functional, once it is predicted to gain under 4 meV more in the first or 8 meV in the second, and that gain is counted. One that runs out of steps may have up to 50 meV left. The size correction (after Kumagai and Oba) uses a static permittivity of 15.2 to 16.2 by axis. Of two sites it is on the one that is lowest at a charge of −2, by 0.64 eV in PBEsol. Its other charges were started only there, and on another site its levels may differ.", "Aligned by the mean electrostatic potential, HSE06's valence-band top lies 0.81 eV below r²SCAN's, and its conduction-band bottom 0.51 eV above r²SCAN's, whose gap is 1.72 eV with the supercell's settings. Unless it is said below, a deep level stays put while those edges move, so its depth changes by that edge's shift.", "It isn't clear whether one of its orbitals shifts with a band edge from r²SCAN to HSE06, which leaves its donor level unsettled.", "At a charge of −2, its 6 nearest O (at first 2.28 Å away) move about 0.05 Å outwards, and its 2 nearest Ni (at first 2.77 Å away) move by under 0.05 Å on average. At a charge of −1, with one unpaired electron and 65% of the atoms' spin on six O, its 6 nearest O (at first 2.28 Å away) move about 0.05 Å outwards, and its 2 nearest Ni (at first 2.77 Å away) move by under 0.05 Å on average. At a charge of 0, its 6 nearest O (at first 2.28 Å away) move by up to 0.2 Å outwards and 0.7 Å inwards, and its 2 nearest Ni (at first 2.77 Å away) move by under 0.05 Å on average, and two O have formed a bond of 1.47 Å. At a charge of +2, one O atom nearby moves 1.0 Å towards the site, and then has 1 O at 1.47 Å, while 2 other O atoms move 0.5 to 0.9 Å towards the site, and 4 atoms have between them formed 2 O–O bonds of 1.47 Å.", "By these energies the crystal can't form from O₂ at 1000 K and 1 bar (−1.10 eV for O), so the growth that needs the least of that gas is taken, whether or not it is the best.", "The following capture's numbers are only for information, and aren't settled, since its level may in truth be shallow. At a charge of −1 the defect can capture an electron from the conduction-band bottom, which frees 1.69 eV. The atoms then move, by 0.6 amu^½ Å in mass-weighted distance, and give 0.34 eV to phonons, so the emission peaks at 1.35 eV. Of that relaxation, 0.24 eV is the correction for the cell's size, mostly for the ions' polarisation beyond it. The motion and its forces are only those within the cell. By the forces that set off that motion, the phonons' mean energy is 56 meV, and so the Huang–Rhys factor is 6.0. That makes the band 0.32 eV wide at half its height in the cold, and 0.36 eV at 300 K. The two states' parabolas cross 1.4 eV up, which is the classical barrier to capture without light. Any error in HSE06's gap passes into these energies.", "These numbers aren't settled, and are only for information. With the Fermi level at the valence-band top, the formation energy came out at 2.83 eV at a charge of +1. Counted from the valence-band top, the runs put the level (+2/0) at 0.82 eV.", "With the Fermi level less than 0.42 eV below the conduction-band bottom its energy is below zero, so it would form until it had pushed the Fermi level back.", "The depth of the level (−1/−2) is nearly all the valence-band top's move to HSE06's and the size correction, so it may in truth be shallow. Only the nearest neighbours are listed, so longer bonds may be left out. The host's Ni may turn high-spin beside a defect, which wasn't sought, so lower states may have been missed. In such a compound of Ni, HSE06's gap may be too wide as well as too narrow, and the levels' depths err with it. The edges' error also passes into the formation energies of charged states, and of those with a shallow or localised carrier."], "on_the_method": {"known_error": "This sort of defect wasn't checked systematically, but donors' levels deeper than 0.1 eV were 0.4 eV from measured ones on average, and anion vacancies' 0.6 eV; formation energies were 0.5 eV off for Schottky and Frenkel pairs, nearly all in halides, and a like calculation of neutral oxygen vacancies was 0.8 eV off."}}, "run_times": {"this_property": ["Our DFT code, r²SCAN single point (22 atoms, 32 k-points): 10 s on 4 vCPUs (Intel Xeon).", "Our DFT code, HSE06 single point (22 atoms, 32 k-points): 48 s on 16 vCPUs (Intel Xeon).", "Our DFT code, r²SCAN single point with band energies (22 atoms, 108 k-points, bands at 4 k-points): 24 s on 4 vCPUs (Intel Xeon).", "Our DFT code, r²SCAN DFPT Γ-point phonons, permittivity and Born charges with their ground state (22 atoms, 54 k-points, further k-points of its own for the field's response): 97 s on 16 vCPUs (Intel Xeon).", "pydefect, finite-size charge corrections, 29 runs: 2 to 3 s each on 4 vCPUs, summing to 63 s.", "Its runs, timed or not, include those on the perfect crystal, and any on an element, but not those behind its hull of competing phases."]}}